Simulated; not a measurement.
{"formula": "CuInS2", "space_group": "P-4m2", "property": "band gap under pressure", "method": {"name": "r²SCAN, from cells of slightly less and more volume with the shape and atoms relaxed, at 0 K", "program": "dft", "known_error": "In our tests of r²SCAN on nine mostly stiff crystals without moments, the gap's dE/d ln V was on average 1.0 eV from the measured one and its dE/dP 7 meV per GPa, though a soft crystal's error per GPa can be many times that."}, "notes": ["The remaining notes are on the crystal's structure and ground state.", "r²SCAN puts Cu's and Ag's filled d levels too high, so such a compound's gap is typically 0.6 to 1.1 eV too narrow, and can close."], "structure": {"cell": {"a": 3.932, "c": 5.489}, "sites": [["Cu", "1a", 0, 0, 0], ["In", "1c", 0.5, 0.5, 0.5], ["S", "2g", 0, 0.5, 0.222]], "relaxed_in": "r²SCAN", "starting_structure": "a calculated one from the Open Quantum Materials Database"}, "values": {"gap_slope_with_pressure_meV_per_GPa": 43.8, "gap_slope_with_log_volume_eV": -3.25, "least_direct_gap_slope_with_log_volume_eV": -3.25, "hydrostatic_bulk_modulus_GPa": 74.3}, "measured": ["Measured on CuInS2 (I-42d): bulk modulus 75 GPa.", "Measured on CuInS2 (chalcopyrite, I-42d): bulk modulus 71.1 GPa."], "ground_state": {"method": "r²SCAN", "program": "dft", "energy_above_hull_meV_per_atom": 0, "band_gap_eV": 0.32, "magnetic_order": "none"}, "notes_on_the_results": {"notes": ["With 1% less and more volume (steps of 0.01 in ln V), and the shape and atoms relaxed, the pressure changes by +0.76 and −0.73 GPa, which is a bulk modulus of 74.3 GPa. Each 1% of volume changes a by 0.32% and c by 0.36%.", "The r²SCAN gap changes by +33 meV when squeezed and by −32 meV when stretched, so dE/d ln V is −3.25 eV and dE/dP is 43.8 meV per GPa.", "The gap stays direct, so the least direct gap has nearly the same slope."]}, "run_times": {"this_property": ["r²SCAN relaxation in a fixed cell, 5 runs (4 atoms, 490 k-points): from 6 s (1 step) to 34 s (3 steps) on 4 vCPUs, summing to 1.8 min.", "r²SCAN single point with band energies, 3 runs (4 atoms, 256 k-points, bands at 45 k-points): 4 to 12 s each on 4 vCPUs, summing to 28 s.", "Together these used 9.1 vCPU-minutes."]}}